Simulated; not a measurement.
{"formula": "BaLaAg2", "space_group": "P4/mmm", "property": "relaxed structure and formation energy", "method": {"name": "r²SCAN", "program": "dft", "known_error": "On alloys and other crystals with few anions or none in our tests, it missed measured formation enthalpies by 0.05 eV per atom and volumes by 1.5% on average. Its competing phases and elements may have used any of our builds. Put on one zero, their energies agreed within 0.13 meV per atom in nine of ten, but about one magnetic run in fifty ended in another state."}, "notes": ["A learned potential took the relaxation's first steps, and DFT finished it. No distortion of lower symmetry was looked for, except any that an order of spins or orbitals brings, so the crystal may be unstable against one.", "The hull is built from a list of measured and predicted phases of these elements, in the same method. Most of those were relaxed by a learned potential and then loosely by DFT, which in a few left the potential's cell as it was.", "In our tests the cohesive energies of 22 transition metals missed by 0.4 eV per atom on average, and a compound carries its elements' errors in proportion.", "The states at the Fermi level are averaged over about 0.1 eV.", "The formation energy is relative to bcc Ba, double hcp La and fcc Ag."], "structure": {"cell": {"a": 3.946, "c": 7.928}, "sites": [["Ba", "1a", 0, 0, 0], ["La", "1b", 0, 0, 0.5], ["Ag", "2h", 0.5, 0.5, 0.296]], "relaxed_in": "r²SCAN", "before_relaxation": {"source": "a calculated one from the Alexandria database", "space_group": "P4/mmm", "cell": {"a": 3.975, "c": 7.956}, "sites": [["Ba", "1a", 0, 0, 0], ["La", "1b", 0, 0, 0.5], ["Ag", "2h", 0.5, 0.5, 0.2948]]}}, "values": {"formation_energy_eV_per_atom": -0.244, "energy_above_hull_meV_per_atom": 23, "cohesive_energy_eV_per_atom": 3.17, "band_gap_eV": 0.0, "states_at_fermi_level_per_eV_per_atom": 1.06, "unenhanced_sommerfeld_coefficient_mJ_per_K2_per_mol_of_atoms": 2.49, "density_g_per_cm3": 6.62, "volume_Å3_per_atom": 30.87, "magnetic_order": "none", "dimensions_of_bonding": 3, "is_polar": false, "nearest_neighbours_Å": {"La–Ag": 3.23, "Ba–Ag": 3.65}, "neighbours": {"Ba": "8 Ag at 3.65 Å, 4 Ba at 3.95 Å and 2 La at 3.96 Å", "La": "8 Ag at 3.23 Å, 4 La at 3.95 Å and 2 Ba at 3.96 Å", "Ag": "4 La at 3.23 Å, 1 Ag at 3.24 Å and 4 Ba at 3.65 Å"}, "lowest_mixture_of_other_formulas": [{"formula": "BaAg", "space_group": "Pnma", "share_of_atoms": 0.5, "formation_energy_eV_per_atom": -0.267, "structure_is_from": "the Materials Project"}, {"formula": "LaAg", "space_group": "Pnma", "share_of_atoms": 0.5, "formation_energy_eV_per_atom": -0.268, "structure_is_by_analogy": true}], "energy_above_that_mixture_meV_per_atom": 23}, "notes_on_the_results": {"notes": ["Learned potentials relaxed some other structures of this formula and put them higher, and DFT didn't calculate them. The nearest is in space group Fm-3m, and is estimated to lie about 75 meV per atom higher.", "The relaxed crystal is itself among the listed phases, one from Alexandria.", "No lower state came from starting with parallel or opposed spins."]}, "run_times": {"relaxation_and_ground_state": ["The learned potential PET-MAD, first guess at the structure, which DFT may not use (4 atoms): 14 s on 4 vCPUs (AMD EPYC).", "r²SCAN single point, 11 runs: from 6 s (4 atoms, 300 k-points, light settings) to 22 s (8 atoms, 150 k-points, spin-polarised, light settings) on 4 vCPUs (AMD EPYC), summing to 2.1 min.", "r²SCAN relaxation (4 atoms, 294 k-points, 5 steps): 16 s on 4 vCPUs (AMD EPYC).", "r²SCAN relaxation (4 atoms, 1,728 k-points, 4 steps): 15 s on 16 vCPUs (AMD EPYC).", "r²SCAN single point with band energies (4 atoms, 384 k-points, bands at 186 k-points): 10 s on 4 vCPUs (AMD EPYC).", "Together these used 15 vCPU-minutes."]}}